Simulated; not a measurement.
{"formula": "La2CP", "space_group": "P1", "property": "relaxed structure and formation energy", "method": {"name": "r²SCAN", "program": "dft", "known_error": "On compounds other than oxides and halides in our tests, it missed measured formation enthalpies by 0.06 eV per atom and volumes by 1.6% on average. Its competing phases and elements may have used any of our builds. Put on one zero, their energies agreed within 0.13 meV per atom in nine of ten, but about one magnetic run in fifty ended in another state."}, "notes": ["A learned potential took the relaxation's first steps, and DFT finished it. No distortion of lower symmetry was looked for, except any that an order of spins or orbitals brings, so the crystal may be unstable against one.", "The hull is built from a list of measured and predicted phases of these elements, in the same method. Most of those were relaxed by a learned potential and then loosely by DFT, which in a few left the potential's cell as it was.", "The states at the Fermi level are averaged over about 0.1 eV.", "A label such as La1 counts that element's sites, in the structure's order.", "Our list of phases has no other structure of this formula, so none was compared.", "The relaxed crystal is itself among the listed phases, one from the Materials Project."], "values": {"formation_energy_eV_per_atom": -1.048, "energy_above_hull_meV_per_atom": 8, "cohesive_energy_eV_per_atom": 5.76, "band_gap_eV": 0.0, "states_at_fermi_level_per_eV_per_atom": 0.36, "unenhanced_sommerfeld_coefficient_mJ_per_K2_per_mol_of_atoms": 0.86, "density_g_per_cm3": 5.86, "volume_Å3_per_atom": 22.72, "magnetic_order": "none", "dimensions_of_bonding": 3, "is_polar": true, "nearest_neighbours_Å": {"C–C": 1.36, "La–C": 2.54, "La–P": 2.9}, "neighbours": {"La1": "3 C (2 at 2.70 and 1 at 3.34 Å), 4 P at 2.90 to 3.33 Å and 9 La at 3.45 to 4.21 Å", "La2": "4 C at 2.66 to 3.06 Å, 3 P (1 at 2.92, 1 at 3.38 and 1 at 3.61 Å) and 10 La at 3.33 to 4.11 Å [1 more C at 3.45 Å]", "La3": "3 C (1 at 2.60, 1 at 2.79 and 1 at 2.85 Å), 3 P (1 at 2.93, 1 at 2.98 and 1 at 3.44 Å) and 9 La at 3.44 to 4.09 Å [1 more C at 3.33 Å]", "La4": "6 C (5 at 2.69 to 2.86 and 1 at 3.20 Å), 3 P (1 at 3.35, 1 at 3.41 and 1 at 3.52 Å) and 11 La at 3.65 to 4.10 Å", "La5": "3 C (1 at 2.62, 1 at 2.92 and 1 at 2.93 Å), 4 P (2 at 2.90 to 2.98 and 2 at 3.39 to 3.47 Å) and 8 La (2 at 3.45 to 3.48 and 6 at 3.90 to 4.00 Å)", "La6": "3 C (1 at 2.68, 1 at 3.14 and 1 at 3.16 Å), 4 P at 2.92 to 3.46 Å and 8 La at 3.48 to 4.05 Å", "La7": "3 C (1 at 2.85, 1 at 2.95 and 1 at 2.97 Å), 3 P (1 at 2.92, 1 at 2.94 and 1 at 2.97 Å) and 10 La at 3.33 to 4.21 Å", "La8": "3 C (1 at 2.59, 1 at 2.67 and 1 at 3.06 Å), 4 P at 2.98 to 3.47 Å and 7 La at 3.44 to 3.95 Å", "La9": "3 C (1 at 2.60, 1 at 2.64 and 1 at 2.95 Å), 4 P (2 at 2.95 to 2.99 and 2 at 3.42 to 3.55 Å) and 8 La at 3.39 to 4.02 Å", "La10": "2 C at 2.67 and 2.74 Å, 5 P at 2.92 to 3.45 Å and 8 La at 3.53 to 4.07 Å", "La11 and La15": "1 C at 2.54 to 2.60 Å, 5 P at 2.93 to 3.42 Å and 5 La at 3.50 to 4.01 Å [LaCP₅ octahedron, uneven bonds, angles 78 to 111°]", "La12": "2 C at 2.65 and 2.83 Å, 5 P at 2.93 to 3.56 Å and 7 La at 3.51 to 4.09 Å", "La13": "3 C (1 at 2.64, 1 at 2.79 and 1 at 2.85 Å), 4 P (2 at 2.92 to 2.96 and 2 at 3.36 to 3.49 Å) and 7 La at 3.49 to 3.97 Å", "La14": "2 C at 2.70 and 2.86 Å, 4 P (3 at 2.90 to 2.99 and 1 at 3.38 Å) and 9 La at 3.44 to 4.21 Å", "La16": "4 C at 2.66 to 2.85 Å, 4 P (1 at 2.96 and 3 at 3.33 to 3.56 Å) and 6 La at 3.60 to 3.92 Å", "C1, C2, C4, C5 and C7": "1 C at 1.36 to 1.39 Å and 6 La at 2.59 to 3.20 Å", "C3 and C8": "1 C at 1.36 to 1.39 Å and 5 La at 2.60 to 2.92 Å", "C6": "1 C at 1.37 Å and 5 La (4 at 2.54 to 2.74 and 1 at 3.34 Å)", "P1, P2, P4 and P7": "8 La at 2.90 to 3.56 Å", "P3": "8 La (4 at 2.90 to 2.95 and 4 at 3.31 to 3.47 Å)", "P5 and P6": "8 La at 2.92 to 3.47 Å", "P8": "8 La (4 at 2.90 to 2.96 and 4 at 3.33 to 3.61 Å)"}, "lowest_mixture_of_other_formulas": [{"formula": "La6P5", "space_group": "C2/m", "share_of_atoms": 0.55, "formation_energy_eV_per_atom": -1.673, "structure_is_from": "Alexandria"}, {"formula": "LaC", "space_group": "P-1", "share_of_atoms": 0.267, "formation_energy_eV_per_atom": -0.287, "structure_is_from": "Alexandria"}, {"formula": "La4C7", "space_group": "P2_1/c", "share_of_atoms": 0.183, "formation_energy_eV_per_atom": -0.325, "structure_is_by_analogy": true}], "energy_above_that_mixture_meV_per_atom": 8}, "structure": {"cell": {"a": 8.904, "b": 8.953, "c": 9.119, "alpha": 90.45, "beta": 90.08, "gamma": 90.12}, "sites": [["La", "1a", 0, 0, 0], ["La", "1a", -0.0015, 0.8946, 0.5736], ["La", "1a", 0.1202, 0.2549, 0.3556], ["La", "1a", 0.1241, 0.6431, 0.2377], ["La", "1a", 0.2152, 0.2565, 0.7226], ["La", "1a", 0.2327, 0.632, 0.8227], ["La", "1a", 0.3609, 0.8892, 0.4821], ["La", "1a", 0.3678, 0.9911, 0.1188], ["La", "1a", 0.4609, 0.5245, 0.4767], ["La", "1a", 0.4922, 0.4099, 0.1062], ["La", "1a", 0.6023, 0.7616, 0.8584], ["La", "1a", 0.6406, 0.1417, 0.7161], ["La", "1a", 0.7242, 0.7685, 0.231], ["La", "1a", 0.7514, 0.1402, 0.3472], ["La", "1a", 0.8679, 0.3784, 0.968], ["La", "1a", 0.8832, 0.5085, 0.5957], ["C", "1a", 0.123, 0.9496, 0.2659], ["C", "1a", 0.1607, 0.6479, 0.5383], ["C", "1a", 0.1684, 0.4954, 0.5107], ["C", "1a", 0.4244, 0.6778, 0.238], ["C", "1a", 0.4448, 0.7043, 0.0919], ["C", "1a", 0.9214, 0.2383, 0.73], ["C", "1a", 0.9239, 0.1931, 0.5861], ["C", "1a", 0.9738, 0.9196, 0.2831], ["P", "1a", 0.1823, 0.3221, 0.0422], ["P", "1a", 0.2981, 0.953, 0.7958], ["P", "1a", 0.4391, 0.2007, 0.4164], ["P", "1a", 0.5392, 0.4453, 0.7849], ["P", "1a", 0.6782, 0.08, 0.0327], ["P", "1a", 0.6774, 0.8325, 0.5467], ["P", "1a", 0.8011, 0.4571, 0.2844], ["P", "1a", 0.9245, 0.6977, 0.9096]], "relaxed_in": "r²SCAN", "before_relaxation": {"source": "a calculated one from the Materials Project", "space_group": "P1", "cell": {"a": 8.893, "b": 8.923, "c": 9.054, "alpha": 90.19, "beta": 90.12, "gamma": 90.27}, "sites": [["La", "1a", 0, 0, 0], ["La", "1a", 0.0009, 0.8875, 0.5843], ["La", "1a", 0.1163, 0.2411, 0.3555], ["La", "1a", 0.1223, 0.6383, 0.2411], ["La", "1a", 0.2201, 0.2538, 0.7219], ["La", "1a", 0.2417, 0.6243, 0.8365], ["La", "1a", 0.3635, 0.8843, 0.482], ["La", "1a", 0.3676, 0.9854, 0.1162], ["La", "1a", 0.4684, 0.5196, 0.4843], ["La", "1a", 0.4927, 0.3978, 0.113], ["La", "1a", 0.6109, 0.7546, 0.8612], ["La", "1a", 0.6369, 0.1304, 0.7215], ["La", "1a", 0.7261, 0.7637, 0.2338], ["La", "1a", 0.7495, 0.1329, 0.3531], ["La", "1a", 0.8674, 0.3713, 0.9755], ["La", "1a", 0.8808, 0.4972, 0.6062], ["C", "1a", 0.1259, 0.9439, 0.2764], ["C", "1a", 0.1559, 0.6417, 0.5422], ["C", "1a", 0.176, 0.4896, 0.5444], ["C", "1a", 0.4252, 0.6698, 0.2416], ["C", "1a", 0.4285, 0.6936, 0.0929], ["C", "1a", 0.9239, 0.2171, 0.74], ["C", "1a", 0.9264, 0.1844, 0.5927], ["C", "1a", 0.9748, 0.9173, 0.2873], ["P", "1a", 0.1841, 0.3164, 0.0453], ["P", "1a", 0.3066, 0.9467, 0.7951], ["P", "1a", 0.4371, 0.1972, 0.4172], ["P", "1a", 0.5551, 0.4375, 0.7919], ["P", "1a", 0.6776, 0.0708, 0.0388], ["P", "1a", 0.6796, 0.8203, 0.5506], ["P", "1a", 0.8038, 0.4515, 0.2923], ["P", "1a", 0.9319, 0.6926, 0.9176]]}}, "notes_on_the_results": {"notes": ["Its formula gives only the ratio of its atoms. Judged by their distances, some form C2 groups.", "Through its 1 to 6 C and 3 to 5 P, each La shares faces with 4 to 11 La, edges with 2 to 7 La, and corners with 9 to 14 La.", "The formation energy is relative to double hcp La, graphite and black P (measured enthalpies usually start from red P or else from white P, which lies higher).", "No lower state came from starting with parallel spins."]}, "run_times": {"relaxation_and_ground_state": ["The learned potential PET-MAD, first guess at the structure, which DFT may not use (32 atoms): 16 s on 4 vCPUs (AMD EPYC).", "r²SCAN single point, 5 runs (32 atoms): from 24 s (48 k-points, light settings) to 1.9 min (128 k-points) on 16 vCPUs, summing to 5.8 min.", "r²SCAN relaxation (32 atoms, 54 k-points, 10 steps): 98 s on 16 vCPUs (AMD EPYC).", "r²SCAN single point with band energies (32 atoms, 72 k-points, bands at 148 k-points): 2.3 min on 16 vCPUs (AMD EPYC).", "Together these used 2.6 vCPU-hours."]}}